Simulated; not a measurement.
{"formula": "La2WO6", "space_group": "Pmn2_1", "property": "spontaneous polarisation and its reversal", "method": {"name": "r²SCAN, by the Berry phase along a path from a relaxed non-polar structure, at 0 K", "program": "The DFT code, with our own scripts for that structure, the path, the branch and the barrier", "known_error": "In our tests on 22 ferroelectric phases, the polarisation at 0 K was typically 28% from the one measured at finite temperature and usually too high, by half or more in all five with barriers under 5 meV per atom. At worst it was 6.6 times the measured one in SrBi₂Ta₂O₉ and 3.5 times in Sn₂P₂S₆, or 1.9 and 2.3 times other published values, which we took up only after seeing those misses. No measurement tests the barrier or the field."}, "notes": ["The polarisation by this route is the change from the reference, a non-polar structure halfway to the reversed crystal, on the one branch that the Berry phase follows over 8 points of a path from there to the crystal, which are interpolated and not relaxed. It is the charge that this route carries, and one that moves other atoms, or turns whole molecules, can give another size or the opposite sign.", "The reference was relaxed with its symmetry held, and is given with its own axes, origin and order of sites.", "The shifts of the crystal's sites run from the reference to the crystal, and are measured from the mean of the O atoms.", "The reference is the top of the path. Another route could be easier.", "The values leave out spin–orbit coupling.", "The remaining notes are on the crystal's structure and ground state.", "A real form can lie above another if it is made at high pressure or temperature. DFT can also misrank two forms, as r²SCAN puts rutile above anatase, and hcp Co above bcc.", "In a wide-gap oxide of Ti, V, Nb, Ta, Mo or W, the gap in r²SCAN is typically 0 to 15% below the measured edge of absorption, by our tests."], "caution": "Some of these results are doubtful; see the notes after them.", "structure": {"cell": {"a": 16.581, "b": 8.89, "c": 5.529}, "sites": [["La", "2a", 0, 0.0373, 0], ["La", "2a", 0, 0.7108, 0.4158], ["La", "4b", 0.1599, 0.006, 0.5064], ["La", "4b", 0.1811, 0.3411, 0.0369], ["W", "2a", 0, 0.2493, 0.5204], ["W", "4b", 0.1681, 0.7298, 0.9888], ["O", "2a", 0, 0.0076, 0.5413], ["O", "2a", 0, 0.4483, 0.537], ["O", "4b", 0.0793, 0.2118, 0.2741], ["O", "4b", 0.0837, 0.2141, 0.7564], ["O", "4b", 0.0957, 0.8741, 0.1698], ["O", "4b", 0.0996, 0.7709, 0.728], ["O", "4b", 0.1108, 0.5828, 0.1492], ["O", "4b", 0.2297, 0.572, 0.8593], ["O", "4b", 0.2416, 0.7979, 0.2308], ["O", "4b", 0.245, 0.8607, 0.7697]], "relaxed_in": "r²SCAN", "starting_structure": "a measured one from the Crystallography Open Database"}, "values": {"spontaneous_polarisation_μC_per_cm2": null, "switching_barrier_upper_bound_meV_per_atom": 58.2, "polar_well_depth_upper_bound_meV_per_atom": 58.2, "ideal_switching_field_upper_bound_MV_per_cm": null, "polarisation_by_this_route_μC_per_cm2": 2.8, "its_components_along_the_axes_μC_per_cm2": {"c": 2.8}, "quanta_between_branches_μC_per_cm2": {"c": 10.9}, "shifts_along_the_polarisation_Å": {"La1": 0.01, "La2": -0.45, "La3": 0.05, "La4": 0.22, "W1": 0.13, "W2": -0.05, "O1": 0.24, "O2": 0.22, "O3": 0.12, "O4": 0.08, "O5": -0.3, "O6": -0.24, "O7": 0.84, "O8": -0.76, "O9": -0.04, "O10": 0.07}, "reference_band_gap_eV": 3.23, "reference_energy_above_the_crystal_meV_per_atom": 58.2, "reference_structure": {"space_group": "Pmmn", "origin_choice": 2, "cell": {"a": 5.524, "b": 16.651, "c": 8.788}, "sites": [["La", "2a", 0.25, 0.25, 0.2144], ["La", "2b", 0.25, 0.75, 0.4899], ["La", "4e", 0.25, 0.0892, 0.5117], ["La", "4e", 0.25, 0.5713, 0.1534], ["W", "2a", 0.25, 0.25, 0.7397], ["W", "4e", 0.25, 0.5783, 0.7636], ["O", "2a", 0.25, 0.25, 0.5061], ["O", "2a", 0.25, 0.25, 0.9427], ["O", "4e", 0.25, 0.0025, 0.9176], ["O", "4e", 0.25, 0.6473, 0.927], ["O", "8g", 0.0056, 0.1685, 0.7055], ["O", "8g", 0.0098, 0.5087, 0.6679], ["O", "8g", 0.0239, 0.6553, 0.6694]]}}, "ground_state": {"method": "r²SCAN", "program": "dft", "energy_above_hull_meV_per_atom": 7, "magnetic_order": "none"}, "notes_on_the_results": {"notes": ["The polarisation is given as this route's and not as the crystal's, since the route carries so little charge for its barrier that a field is unlikely to drive it.", "No switching field is given, since that needs a clear barrier, and a polarisation that is sizeable and grows steadily all along the path.", "The path has a gap at every point that was calculated.", "The remaining notes are on the crystal's structure and ground state.", "The crystal lies 7 meV per atom above another structure of this formula, one from the Materials Project in space group P2_12_12_1."]}, "run_times": {"this_property": ["r²SCAN relaxation (54 atoms, 12 k-points, 12 steps): 2.0 min on 16 vCPUs (AMD EPYC).", "r²SCAN single point (54 atoms, 60 k-points): 45 s on 16 vCPUs (Intel Xeon).", "r²SCAN single point with band energies, 2 runs (54 atoms, 12 k-points): 18 s (bands at 13 k-points) and 79 s (bands at 37 k-points) on 16 vCPUs (AMD EPYC).", "r²SCAN single point with Berry-phase polarisation, 8 runs (54 atoms, 30 k-points): 73 s to 4.9 min each on 16 vCPUs, summing to 22 min.", "Together these used 7.0 vCPU-hours."]}}